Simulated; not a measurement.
{"formula": "Ca2Au4Al3Sn", "space_group": "P-4m2", "property": "Mössbauer parameters", "of": {"nucleus": "119Sn"}, "method": {"name": "r²SCAN", "program": "dft", "known_error": "In our tests its isomer shifts missed 27 measured ones by 0.12 mm/s on average, and its splittings were typically a quarter off, and too large for tin(II)."}, "notes": ["The parameters are for atoms at rest. Velocities are for the γ ray of 23.87 keV. The splitting has the sign of eQVzz, for the excited level's tabulated quadrupole moment Q of −132 mb (Stone, IAEA, INDC(NDS)-0833, 2021).", "The isomer shift is against CaSnO₃ or SnO₂, from the density at the nucleus by a straight line that is fitted to the measured shifts of 27 sites. How well it ranks similar crystals hasn't been tested.", "Spin–orbit coupling is left out, which can move the gradients at and beside Au and Sn. In our tests it moved some heavy elements' by next to nothing, and Bi's in Bi₂Se₃ by over half."], "structure": {"cell": {"a": 4.393, "c": 10.874}, "sites": [["Ca", "2g", 0, 0.5, 0.2423], ["Au", "1a", 0, 0, 0], ["Au", "1b", 0.5, 0.5, 0], ["Au", "2g", 0, 0.5, 0.6497], ["Al", "1c", 0.5, 0.5, 0.5], ["Al", "2g", 0, 0.5, 0.878], ["Sn", "1d", 0, 0, 0.5]], "relaxed_in": "r²SCAN", "starting_structure": "a calculated one from the Alexandria database"}, "values": {"sites": {"Sn": {"isomer_shift_mm_per_s": 1.71, "quadrupole_splitting_mm_per_s": 0.42, "Vzz_1e21_V_per_m2": -5.03, "asymmetry": 0, "Vzz_axis": "along c"}}}, "ground_state": {"method": "r²SCAN", "program": "dft", "energy_above_hull_meV_per_atom": 49, "magnetic_order": "none"}, "notes_on_the_results": {"notes": ["By Löwdin's projections, Sn's valence shell holds 1.40 s and 3.01 p electrons, of which the p orbital along the axis of Vzz holds 1.11 electrons, and the two across it 0.95 each on average. These counts move charge from anions to cations, so they compare only between sites with like neighbours, and to about 0.03 electron. In our tests an imbalance of under 0.2 electron followed the gradient poorly. In a few test crystals an s electron was worth about +3.6 mm/s of shift, and a p electron −0.4."]}, "run_times": {"this_property": ["r²SCAN single point with electric field gradients, 2 runs (10 atoms): 13 s (968 k-points) and 20 s (1,960 k-points) on 16 vCPUs (AMD EPYC).", "r²SCAN single point (10 atoms, 432 k-points): 34 s on 4 vCPUs (AMD EPYC).", "Together these used 11 vCPU-minutes."]}}